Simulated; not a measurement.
{"formula": "CrSiTe4", "space_group": "C2/m", "property": "one free layer's structure and bands, and the energy to peel it off the crystal", "method": {"name": "r²SCAN+rVV10", "program": "dft", "known_error": "Layers with moments or a Hubbard U are all but untested against measurement, and in our tests of r²SCAN+rVV10 on others its exfoliation energies lay within the wide scatter of measurements for three crystals and 35% under the one measurement for a fourth, and of gapless layers only graphene has been compared, whose work function it put 0.3 eV too low."}, "notes": ["Energies are for each Å² that the layer has in the crystal.", "The layer's values leave out spin–orbit coupling.", "The free layer keeps the order of spins that it has within the crystal, and no other was tried.", "r²SCAN can give a metal moments that the real one lacks, so the layer's may be false, and so may the bands that it has with them.", "The shortest contact between the crystal's layers is Te–Te.", "The layer was relaxed with about 14 Å of vacuum between its images, keeping its symmetry, and wasn't tested for distortions or unstable vibrations. Its cell is converged to about 0.3% by its stress, with any steps made between relaxations in fixed cells.", "The space group and the ground state are the bulk crystal's, as are the sizes of the errors in the later notes, though their warnings about the method hold for the layer too.", "The remaining notes are on the crystal's structure and ground state.", "r²SCAN+rVV10 can give a metal moments that are too large, or that the real one lacks, and can choose the wrong order."], "caution": "Some of these results are doubtful; see the notes after them.", "values": {"exfoliation_energy_meV_per_Å2": 19.9, "exfoliation_energy_meV_per_atom": 85, "exfoliation_energy_without_relaxing_the_layer_meV_per_Å2": 26.8, "layer_band_gap_eV": 0.0, "layer_states_at_fermi_level_per_eV_per_atom": 0.21, "layer_work_function_eV": 5.26, "layer_magnetic_order": "antiferromagnetic", "layer_thickness_between_outermost_nuclei_Å": 3.26, "layer_strain_when_freed_percent": {"least": -5.2, "greatest": -0.7}, "layer_spacing_in_the_crystal_Å": 6.2, "shortest_contact_between_layers_Å": 3.67}, "structure": {"free_layer": {"layer_group_in_its_standard_setting": "p2/m11", "cell": {"a": 6.996, "b": 7.734, "gamma": 116.89}, "columns": ["element", "x", "y", "height_Å", "moment_within_its_sphere_μB"], "atoms": [["Cr", 0.0, 0.0, 0.0, 2.93], ["Cr", 0.5, 0.0, 0.0, -2.93], ["Si", 0.0, 0.5, 0.0, 0.0], ["Si", 0.5, 0.5, 0.0, 0.0], ["Te", 0.1559, 0.8118, -1.632, 0.0], ["Te", 0.6559, 0.8118, -1.632, 0.0], ["Te", 0.1585, 0.317, -1.611, -0.09], ["Te", 0.6585, 0.317, -1.611, 0.09], ["Te", 0.3415, 0.683, 1.611, 0.09], ["Te", 0.8415, 0.683, 1.611, -0.09], ["Te", 0.3441, 0.1882, 1.632, 0.0], ["Te", 0.8441, 0.1882, 1.632, 0.0]], "relaxed_in": "r²SCAN+rVV10"}, "bulk_crystal": {"cell": {"a": 13.655, "b": 3.691, "c": 6.945, "beta": 114.8}, "sites": [["Cr", "2a", 0, 0, 0], ["Si", "2d", 0, 0.5, 0.5], ["Te", "4i", 0.1244, 0, 0.7854], ["Te", "4i", 0.3761, 0, 0.7158]], "relaxed_in": "r²SCAN+rVV10", "starting_structure": "a calculated one from the Alexandria database"}}, "ground_state": {"method": "r²SCAN+rVV10", "program": "dft", "energy_above_hull_meV_per_atom": 93, "magnetic_order": "antiferromagnetic"}, "notes_on_the_results": {"notes": ["The cell given is the layer's magnetic one, with 2 times the area of its chemical cell.", "The layer's energy falls unusually far as it relaxes. That may mean that its electrons have settled in another state than the crystal's, and then its values are false.", "The remaining notes are on the crystal's structure and ground state.", "A non-collinear magnetic order, of which none was calculated, is likely to be lower."]}, "run_times": {"this_property": ["r²SCAN+rVV10 single point, 11 runs (12 atoms, spin-polarised): from 16 s (64 k-points, cell with vacuum) to 72 s (704 k-points) on 16 vCPUs (AMD EPYC), summing to 9.4 min.", "r²SCAN+rVV10 relaxation in a fixed cell, 7 runs (12 atoms, 64 k-points, spin-polarised, cell with vacuum): from 18 s to 25 s (both of those: 4 steps) on 16 vCPUs (AMD EPYC), summing to 2.3 min.", "r²SCAN+rVV10 single point with band energies (12 atoms, 64 k-points, bands at 73 k-points, spin-polarised, cell with vacuum): 53 s on 16 vCPUs (AMD EPYC).", "Together these used 3.4 vCPU-hours."]}}